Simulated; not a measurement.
{"formula": "TaCoP", "space_group": "Pnma", "property": "electron–phonon coupling and superconductivity", "method": {"name": "An attempt at harmonic phonons and their coupling to the electrons by linear response in r²SCAN, without spin–orbit coupling, and then at the isotropic Eliashberg equations, with an assumed μ* of 0.13, the conventional value (arXiv:cond-mat/9604124), which we take at the phonons' root mean square energy", "program": "dft", "known_error": "In our tests on 39 superconductors it gave 0.3 to 5.5 times the measured transition temperature, and typically 1.3 times, on 20 its λ was typically 1.5 times the value inferred from experiment, and a few metals that hardly superconduct, or don't, got transitions of up to 12 K."}, "notes": ["With an eighth of the points on the mesh for the Fermi surface, λ comes out within 1%, and the transition within 0.1 K. The full mesh's density of states is within 3% of the converged one. The phonons' own mesh wasn't refined. At q = (0, 0, 0.5), q = (0, 0.5, 0.5), q = (0.5, 0, 0) and q = (0.5, 0.5, 0) in the reciprocal axes of the cell that is given, where a distortion would double the primitive cell, the phonons are merely interpolated, so an instability there could be missed.", "Spin–orbit coupling is left out, which may matter with Ta.", "The remaining notes are on the crystal's structure and ground state.", "r²SCAN can give a metal moments that are too large, or that the real one lacks, and can choose the wrong order."], "caution": "Some of these results are doubtful; see the notes after them.", "values": {"electron_phonon_coupling_lambda": null, "superconducting_temperature_K": null}, "structure": {"cell": {"a": 6.073, "b": 3.566, "c": 6.94}, "sites": [["Ta", "4c", 0.0223, 0.25, 0.1717], ["Co", "4c", 0.1439, 0.25, 0.5656], ["P", "4c", 0.2795, 0.25, 0.8796]], "relaxed_in": "r²SCAN", "starting_structure": "a calculated one from the Materials Project"}, "ground_state": {"method": "r²SCAN", "program": "dft", "energy_above_hull_meV_per_atom": 0, "magnetic_order": "ferromagnetic"}, "notes_on_the_results": {"notes": ["No value is given. The ground state has moments, which a run in PBEsol didn't keep, and this calculation is of the crystal without them.", "The run's numbers follow all the same. They may be far off.", "The DFT code relaxed the crystal again in r²SCAN, where its volume is 0.5% smaller. Linear response gave its harmonic phonons and their coupling to the electrons, on a mesh that stands for a supercell 12 Å wide. The electrons' smearing of 0.4 eV, with which the phonons were calculated, can hide a weak charge-density wave. For the sums over the Fermi surface, the phonons and their coupling were interpolated onto a much denser mesh.", "Coupling: λ = 0.66, with 0.64 states per eV per atom at r²SCAN's Fermi level. The phonons that couple have a logarithmic mean of 18.0 meV and a root mean square of 21.9 meV, so λ⟨ω²⟩ = 319 meV². That product goes inversely as the mass of the atoms that move, so it weighs light atoms most, and compares the strength of scattering only between crystals of like masses. The highest phonon is 53.5 meV.", "Phonons under 17.8 meV give half of λ. By wavevector, the 43% of the zone that couples most strongly gives half. The three lowest of the 36 branches give 21%. By the atoms that move, Ta gives 0.33, Co gives 0.26 and P gives 0.08.", "Transition: the isotropic Eliashberg equations give 4.3 K with an assumed repulsion of μ* = 0.13 at the phonons' root mean square energy, 6.0 K with 0.10 and 3.0 K with 0.16. McMillan's formula gives 4.7 K, and Allen and Dynes's 4.9 K.", "The anisotropic equations, which let the gap vary over the Fermi surface as it can in a clean crystal, and follow the density of states away from the Fermi level, give 4.4 K. At a quarter of that temperature, the middle 90% of the states at the Fermi level have gaps of 0.56 to 0.77 meV, a spread of 31% of their mean.", "The coupling makes the electrons 1 + λ = 1.66 times as heavy, and with that their heat capacity over the temperature is γ = 7.53 mJ/(mol K²) per formula unit. The bands alone give a plasma energy of E = 2.7 eV and a Fermi speed of v = 0.24 × 10⁶ m/s, in the mean over directions. Without defects, the London penetration depth is then ħc√(1 + λ)/E = 93 nm. Mitrović's fit gives a superconducting gap of Δ = 0.67 meV for the isotropic transition, and so a coherence length of ħv/(πΔ(1 + λ)) = 44.3 nm."]}, "run_times": {"this_property": ["r²SCAN single point, 2 runs (12 atoms): 9 s (60 k-points) and 34 s (588 k-points) on 4 vCPUs (Intel Xeon).", "r²SCAN relaxation (12 atoms, 270 k-points, 6 steps): 20 s on 16 vCPUs (Intel Xeon).", "r²SCAN DFPT electron–phonon coupling with its ground state, Boltzmann resistivity and Eliashberg equations (12 atoms, 216 k-points, 8-point q-mesh, 4,096-point fine k- and q-mesh): 60 min on 60 vCPUs (Intel Xeon).", "Together these used 60 vCPU-hours."]}}